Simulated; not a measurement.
{"formula": "K2LiBO3", "space_group": "C2", "property": "Seebeck coefficient against doping and temperature", "of": {"carriers": "electrons"}, "method": {"name": "Boltzmann equation at a constant relaxation time, on r²SCAN's bands with spin–orbit coupling", "program": "The DFT code and BoltzTraP2 26.3.1", "known_error": "In our only tests with gaps over 1 eV in r²SCAN, on three oxides and TiCoSb, whose gaps reach 2.2 eV, it fell short of all 14 measured coefficients, typically by a third."}, "notes": ["BoltzTraP2 interpolated the bands from 142 k-points that symmetry leaves distinct, and misses further points near the edges by about 1 meV.", "Each mass is that of one parabolic band with as many electrons and the same conductivity or Seebeck coefficient.", "The values without an axis are for grains of all orientations side by side. In so low a symmetry the axes are the conductivity's principal ones, which are found anew at each doping and temperature.", "While one sign of carrier conducts, the coefficient depends on how the relaxation time changes with energy, and not on its length. The second set of values has scattering in proportion to the density of states, which in doped crystals missed measurements by more, nearly always falling short, and sometimes had the wrong sign.", "The highest power factor is sought among the dopings of 10¹⁷ to 10²¹ per cm³ that give the coefficient the carriers' own sign, and leave the Fermi level within 0.5 eV of the gap.", "Doping only moves the Fermi level in the static crystal's bands, which is crude at 10²¹ per cm³. Phonon drag and polarons are left out, and whether the crystal can be so doped or so heated isn't calculated.", "The remaining notes are on the crystal's structure and ground state.", "The gap in r²SCAN is typically 20 to 30% too narrow, by our tests."], "caution": "Some of these results are doubtful; see the notes after them.", "values": {"net_doping_per_cm3": [1e+18, 1e+19, 1e+20, 1e+21], "seebeck_coefficient_microvolt_per_K": {"300 K": [-414, -223, -74, null], "600 K": [-504, -309, -132, null], "900 K": [-558, -361, -175, null]}, "seebeck_coefficient_with_scattering_by_density_of_states_microvolt_per_K": {"300 K": [-365, -179, -49, null], "600 K": [-456, -262, -95, null], "900 K": [-508, -312, -132, null]}, "seebeck_coefficient_by_axis_microvolt_per_K": {"best conducting": {"300 K": [-415, -223, -74, null], "600 K": [-505, -309, -133, null], "900 K": [-559, -362, -176, null]}, "second": {"300 K": [-414, -222, -73, null], "600 K": [-504, -308, -131, null], "900 K": [-557, -360, -174, null]}, "third": {"300 K": [-414, -223, -73, null], "600 K": [-504, -308, -132, null], "900 K": [-557, -360, -175, null]}}, "conductivity_over_relaxation_time_1e18_per_ohm_m_s": {"300 K": [0.052, 0.51, 5.0, null], "600 K": [0.05, 0.5, 4.9, null], "900 K": [0.049, 0.49, 4.8, null]}, "conductivity_over_relaxation_time_by_axis_1e18_per_ohm_m_s": {"best conducting": {"300 K": [0.061, 0.6, 5.9, null], "600 K": [0.059, 0.59, 5.8, null], "900 K": [0.058, 0.58, 5.7, null]}, "second": {"300 K": [0.049, 0.49, 4.7, null], "600 K": [0.048, 0.48, 4.6, null], "900 K": [0.046, 0.46, 4.5, null]}, "third": {"300 K": [0.045, 0.45, 4.4, null], "600 K": [0.044, 0.44, 4.3, null], "900 K": [0.043, 0.43, 4.2, null]}}, "fermi_level_above_the_conduction_band_bottom_eV": {"300 K": [-0.06, 0.01, 0.14, null], "600 K": [-0.17, -0.05, 0.12, null], "900 K": [-0.31, -0.13, 0.1, null]}, "conductivity_mass_in_electron_masses": {"300 K": [0.55, 0.55, 0.57, null], "600 K": [0.56, 0.56, 0.58, null], "900 K": [0.57, 0.58, 0.59, null]}, "seebeck_mass_in_electron_masses": {"300 K": [0.54, 0.54, 0.55, null], "600 K": [0.55, 0.55, 0.55, null], "900 K": [0.55, 0.55, 0.55, null]}, "highest_power_factor_over_relaxation_time_1e10_W_per_m_K2_s": {"300 K": 3.1, "600 K": 8.5, "900 K": 15}, "doping_at_that_power_factor_per_cm3": {"300 K": 4e+19, "600 K": 1e+20, "900 K": 2e+20}, "seebeck_coefficient_at_that_power_factor_microvolt_per_K": {"300 K": -131, "600 K": -132, "900 K": -135}, "gap_of_these_bands_eV": 4.48}, "structure": {"cell": {"a": 8.718, "b": 6.062, "c": 7.329, "beta": 102.9}, "sites": [["K", "2a", 0, 0, 0], ["K", "2b", 0, 0.1625, 0.5], ["K", "4c", 0.1741, 0.6646, 0.6764], ["Li", "4c", 0.1354, 0.4066, 0.9687], ["B", "4c", 0.1477, 0.6389, 0.2166], ["O", "4c", 0.0674, 0.4374, 0.2116], ["O", "4c", 0.13, 0.8072, 0.3351], ["O", "4c", 0.2409, 0.6661, 0.0856]], "relaxed_in": "r²SCAN", "starting_structure": "a measured one from the Crystallography Open Database"}, "ground_state": {"method": "r²SCAN", "program": "dft", "energy_above_hull_meV_per_atom": 0, "magnetic_order": "none"}, "notes_on_the_results": {"notes": ["The bands have a gap of 4.48 eV, against a gap of 4.48 eV without spin–orbit coupling.", "Within 0.3 eV of their bottom, the conduction bands have minima at Γ (one valley).", "A null Seebeck coefficient at one doping is where the Fermi level would lie over 0.5 eV beyond the gap, which wasn't calculated."]}, "run_times": {"this_property": ["r²SCAN+SOC single point with band energies, 3 runs (14 atoms, 48 k-points): from 15 s (bands at 42 k-points) to 23 s (bands at 74 k-points) on 16 vCPUs (AMD EPYC), summing to 56 s.", "BoltzTraP2, band interpolation and Boltzmann transport (14 atoms, 16 bands, 142 irreducible k-points): 7 s on 4 vCPUs (AMD EPYC).", "BoltzTraP2, band interpolation and search for valleys (14 atoms, 16 bands, 142 irreducible k-points): 3 s on 4 vCPUs (AMD EPYC).", "Together these used 16 vCPU-minutes."]}}